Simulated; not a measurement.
{"series": "Guests at the coincidence interface of Rh(111) with hcp Co(0001)", "what_changes": "the guest", "about": "These values are gathered from the members' own records, and the series may have further members that aren't given here. A pair of members is compared in the methods that have both. The methods disagree on it if two put it in opposite orders, each by more than any stated margin, and it's otherwise too close to tell if one is within that margin. Signs are counted likewise. A percentage is null where the mean size is within the margin. Agreement between methods doesn't show that they're right.", "quantities": [{"quantity": "segregation energy, in eV: the guest's lowest form at the interface less its lowest in the bulk, so negative where it's bound", "methods_and_checks": ["In our tests on 6 cases at interfaces, twice the area moved the lowest segregation energy by 0.04 eV on average (8% of the mean size, and at most 0.11 eV), and the change in the work of separation by 0.07 eV on average (8% of the mean size, and at most 0.18 eV). Harder searches on other potentials found a form over 0.05 eV lower, in the bulk or at the interface, in none of 20 random cases, and on the faces in 4 of 20. None of those tests had a compound wire or SiO2. Too few measurements could be compared to pass or fail our segregation energies at interfaces. Against the only one, a loosely measured enthalpy at Al's interface with Al₂O₃, r²SCAN bound the guest too weakly, by 57% of the measured size."], "members": [{"member": "H"}, {"member": "B"}, {"member": "C"}, {"member": "N"}, {"member": "O"}, {"member": "Al"}, {"member": "Si"}, {"member": "P"}, {"member": "S"}, {"member": "Cl"}, {"member": "Ti"}, {"member": "Mn"}, {"member": "Cu"}]}, {"quantity": "change in the ideal work of separation, in eV for each guest, when the interface is parted into two free faces, with the guest on the face of the wire", "methods_and_checks": ["In our tests on 6 cases at interfaces, twice the area moved the lowest segregation energy by 0.04 eV on average (8% of the mean size, and at most 0.11 eV), and the change in the work of separation by 0.07 eV on average (8% of the mean size, and at most 0.18 eV). Harder searches on other potentials found a form over 0.05 eV lower, in the bulk or at the interface, in none of 20 random cases, and on the faces in 4 of 20. None of those tests had a compound wire or SiO2. This sort missed its lab check, of the sign of a guest's effect on adhesion. With the guest in the lowest form that counted on either face, r²SCAN (in some cases r²SCAN+rVV10) had the right sign in 12 of 13 cases where it lowers a measured adhesion, and in 6 of 11 where it raises one (3 of 11 before we found values on oxides' faces unsound, and stopped counting them). With the guest kept on the wire's face those were 9 of 13 and 9 of 11. Most of the measurements are loose, and a bare face can be far more reactive than a real one."], "members": [{"member": "H"}, {"member": "B"}, {"member": "C"}, {"member": "N"}, {"member": "O"}, {"member": "Al"}, {"member": "Si"}, {"member": "P"}, {"member": "S"}, {"member": "Cl"}, {"member": "Ti"}, {"member": "Cu"}]}, {"quantity": "change in the ideal work of separation, in eV for each guest, when the interface is parted into two free faces, with the guest on the face of the other material", "methods_and_checks": ["In our tests on 6 cases at interfaces, twice the area moved the lowest segregation energy by 0.04 eV on average (8% of the mean size, and at most 0.11 eV), and the change in the work of separation by 0.07 eV on average (8% of the mean size, and at most 0.18 eV). Harder searches on other potentials found a form over 0.05 eV lower, in the bulk or at the interface, in none of 20 random cases, and on the faces in 4 of 20. None of those tests had a compound wire or SiO2. This sort missed its lab check, of the sign of a guest's effect on adhesion. With the guest in the lowest form that counted on either face, r²SCAN (in some cases r²SCAN+rVV10) had the right sign in 12 of 13 cases where it lowers a measured adhesion, and in 6 of 11 where it raises one (3 of 11 before we found values on oxides' faces unsound, and stopped counting them). With the guest kept on the wire's face those were 9 of 13 and 9 of 11. Most of the measurements are loose, and a bare face can be far more reactive than a real one."], "members": [{"member": "H"}, {"member": "B"}, {"member": "C"}, {"member": "N"}, {"member": "O"}, {"member": "Al"}, {"member": "Si"}, {"member": "P"}, {"member": "S"}, {"member": "Cl"}, {"member": "Ti"}, {"member": "Cu"}]}]}